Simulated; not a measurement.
{"formula": "SnTe", "space_group": "Fm-3m", "property": "the elastic constants, and the bulk, shear and Young's moduli", "method": {"name": "small strains, starting from the crystal as relaxed in RPBE", "program": "our DFT code", "run_in": "RPBE", "as_run": ["Our DFT code strained the relaxed crystal, in RPBE."], "in_general": "The cell is strained slightly along each independent direction, its atoms are relaxed, and the elastic constants are read from the stresses, in the ground state's own method and magnetic order. The moduli are Hill's means for a dense polycrystal at 0 K. They say how a perfect crystal gives at first, and nothing of when it yields or breaks. Our DFT code, VASP or ABINIT gives the forces and stresses, and our own scripts fit the constants to them. Outside our DFT code they also relax the atoms, and they correct VASP's stress for its cutoff."}, "notes": ["Our DFT code strained the relaxed crystal, in RPBE."], "values": {"bulk_modulus_in_GPa": 36, "shear_modulus_in_GPa": 26, "Young's_modulus_in_GPa": 62}, "structure": {"cell": {"a": 6.486}, "sites": [["Sn", "4a", 0, 0, 0], ["Te", "4b", 0.5, 0.5, 0.5]], "relaxed_in": "RPBE", "starting_structure": "a measured one from the Crystallography Open Database"}, "notes_on_the_results": {"notes": ["Elastic constants in GPa (atoms relaxed under strains of about 1%): C₁₁ = 101, C₁₂ = 3.4, C₄₄ = 16.3.", "A polycrystal, by Hill's mean: bulk modulus 36.1 GPa, shear modulus 25.8 GPa, Young's modulus 62.4 GPa, Poisson's ratio 0.21."]}, "run_times": {"this_calculation": ["Our DFT code, RPBE relaxation in a fixed cell for the elastic constants, 2 runs (2 atoms, 18×18×18 k-mesh, 1 step): 5 to 15 s each on 16 vCPUs (Intel Xeon)."]}}